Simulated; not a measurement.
{"formula": "Ca10(PO4)6Se", "space_group": "P-3", "property": "relaxed structure and formation energy", "method": {"name": "r²SCAN", "program": "dft", "known_error": "On oxides and halides in our tests, it missed measured formation enthalpies by 0.07 eV per atom and volumes by 1% on average. Its competing phases and elements may have used any of our builds. Put on one zero, their energies agreed within 0.13 meV per atom in nine of ten, but about one magnetic run in fifty ended in another state."}, "notes": ["A learned potential took the relaxation's first steps, and DFT finished it. No distortion of lower symmetry was looked for, except any that an order of spins or orbitals brings, so the crystal may be unstable against one.", "The hull is built from a list of measured and predicted phases of these elements, in the same method. Most of those were relaxed by a learned potential and then loosely by DFT, which in a few left the potential's cell as it was.", "A label such as Ca1 counts that element's sites, in the structure's order.", "Our list of phases has no other structure of this formula, so none was compared.", "The gap in r²SCAN is typically 20 to 30% too narrow, by our tests."], "values": {"formation_energy_eV_per_atom": -3.117, "energy_above_hull_meV_per_atom": 0, "cohesive_energy_eV_per_atom": 5.85, "band_gap_eV": 4.19, "gap_is_direct": true, "least_direct_gap_eV": 4.19, "density_g_per_cm3": 3.27, "volume_Å3_per_atom": 13.01, "magnetic_order": "none", "dimensions_of_bonding": 3, "is_polar": false, "nearest_neighbours_Å": {"P–O": 1.54, "Ca–O": 2.33, "Ca–Se": 2.98}, "neighbours": {"Ca1": "9 O (3 at 2.45, 3 at 2.46 and 3 at 2.68 Å)", "Ca2": "6 O at 2.34 Å [distorted CaO₆ trigonal prism]", "Ca3": "7 O at 2.33 to 3.11 Å and 1 Se at 2.98 Å [1 more O at 3.43 Å]", "P": "4 O (3 at 1.54 and 1 at 1.55 Å)", "O1": "1 P at 1.54 Å and 4 Ca (2 at 2.39 to 2.41 and 2 at 3.11 to 3.16 Å)", "O2 and O3": "1 P at 1.54 to 1.55 Å and 3 Ca (2 at 2.33 to 2.46 and 1 at 2.68 to 2.84 Å)", "O4": "1 P at 1.54 Å and 3 Ca (1 at 2.34, 1 at 2.45 and 1 at 2.65 Å)", "Se": "6 Ca at 2.98 Å"}, "shortest_distances_of_other_pairs_Å": {"Ca–P": 3.18, "Ca–Ca": 3.36}, "lowest_mixture_of_other_formulas": [{"formula": "Ca3(PO4)2", "space_group": "R3", "share_of_atoms": 0.951, "formation_energy_eV_per_atom": -3.138, "structure_is_from": "the Materials Project"}, {"formula": "CaSe", "space_group": "Fm-3m", "share_of_atoms": 0.049, "formation_energy_eV_per_atom": -2.324, "structure_is_from": "the Materials Project"}], "energy_above_that_mixture_meV_per_atom": -18}, "measured": ["Measured at an unlisted temperature: a = 9.501 Å and c = 6.841 Å (Zeitschrift für Kristallographie 215, 226, 2000; COD 9015099). The relaxed volume is 0.3% smaller. In the measured cell, the relaxed fractional coordinates put every atom within 0.05 Å of its measured place.", "Measured: volume 13.04 Å³/atom (diffraction)."], "structure": {"cell": {"a": 9.497, "c": 6.827}, "sites": [["Ca", "2d", "1/3", "2/3", 0.0124], ["Ca", "2d", "1/3", "2/3", 0.5204], ["Ca", "6g", 0.0128, 0.2626, 0.7496], ["P", "6g", 0.029, 0.4002, 0.2511], ["O", "6g", 0.0704, 0.3069, 0.4043], ["O", "6g", 0.0993, 0.3902, 0.0525], ["O", "6g", 0.1159, 0.5838, 0.302], ["O", "6g", 0.1569, 0.6734, 0.7551], ["Se", "1a", 0, 0, 0]], "relaxed_in": "r²SCAN", "before_relaxation": {"source": "a measured one from the Crystallography Open Database", "space_group": "P-3", "cell": {"a": 9.501, "c": 6.841}, "sites": [["Ca", "2d", "1/3", "2/3", 0.0098], ["Ca", "2d", "1/3", "2/3", 0.5221], ["Ca", "6g", 0.0136, 0.2633, 0.75], ["P", "6g", 0.0289, 0.4001, 0.2524], ["O", "6g", 0.0683, 0.3023, 0.4048], ["O", "6g", 0.1002, 0.392, 0.0532], ["O", "6g", 0.117, 0.5855, 0.3074], ["O", "6g", 0.1614, 0.6743, 0.7505], ["Se", "1a", 0, 0, 0]]}}, "notes_on_the_results": {"notes": ["Through its 9 O, Ca1 shares faces with 2 Ca, edges with 6 Ca and 3 P, and corners with 3 P. Through its 6 O, Ca2 shares faces with 2 Ca, and corners with 6 Ca (Ca–O–Ca 100 to 122°) and 6 P. Through its 7 O and 1 Se, Ca3 shares edges with 8 Ca and 2 P, and corners with 3 Ca and 3 P. Through its 4 O, P shares edges with 3 Ca, and corners with 6 Ca.", "The formation energy is relative to fcc Ca, black P (measured enthalpies usually start from red P or else from white P, which lies higher), O₂ molecules and trigonal Se.", "The relaxed crystal is itself among the listed phases, one from the Materials Project, and the Materials Project or the COD lists a sample in its space group.", "No moments survive from a start with parallel spins.", "The band gap is direct, at Γ."]}, "run_times": {"relaxation_and_ground_state": ["The learned potential PET-MAD, first guess at the structure, which DFT may not use (41 atoms): 14 s on 4 vCPUs (AMD EPYC).", "r²SCAN single point, 2 runs (41 atoms): 11 s (96 k-points) and 14 s (24 k-points, spin-polarised) on 16 vCPUs (AMD EPYC).", "r²SCAN relaxation (41 atoms, 24 k-points, 5 steps): 14 s on 16 vCPUs (AMD EPYC).", "r²SCAN single point with band energies, 2 runs (41 atoms, 24 k-points): 10 s (bands at 7 k-points) and 26 s (bands at 20 k-points) on 16 vCPUs.", "Together these used 21 vCPU-minutes."]}}